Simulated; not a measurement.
{"formula": "K2Sm2NpSe6", "space_group": "C2/m", "property": "effective masses", "method": {"name": "r²SCAN+rVV10 without spin–orbit coupling or phonons, as the bare bands' conductivity masses, averaged over each edge's carriers at 300 K", "program": "Our DFT code and BoltzTraP2 26.3.1 (and our DFT code for the ground state's spin–orbit coupling)"}, "notes": ["A carrier's mass is the harmonic mean over directions.", "The distance to the next band is the least at one k-point, among the states within 0.1 eV of the edge.", "Real 4f levels, which are left out, can lie within the gap, and then take the place of a band edge.", "The moments are held in their order, which a real crystal may have lost at 300 K. Another order, even of nearly the same energy, can halve or double a heavy mass.", "Values are capped at 50 mₑ. A heavier mass is only rough, and the interpolation's noise can make it far too light.", "In reality an actinide's 5f bands are much changed by spin–orbit coupling and by correlation, which are left out, so the figures for any edge that is made of them are only a rough guide.", "The remaining notes are on the crystal's structure and ground state.", "Sm is calculated as trivalent, with its 4f electrons held in the core, so their moment and levels are left out. Its PAW file is pslibrary's, regenerated with an added f projector that was set by agreement with VASP.", "Sm's empty 4f level may really lie below the conduction band, and narrow the gap.", "A partly filled 5f shell has several states in r²SCAN, and a calculation can end in one that is up to 0.1 eV per atom above the lowest, with another gap and another ranking of the magnetic orders.", "The ground state's moments on neptunium are the spins alone, without the orbital moments that spin–orbit coupling brings. The real moments on neptunium, and their order, may be quite different, or they may vanish.", "r²SCAN puts the filled 5f levels of neptunium too high and the empty ones too low, so the real gap may be much wider than r²SCAN's.", "With spin–orbit coupling a gap in r²SCAN+rVV10 is usually too narrow, so it needn't be nearer the real one than the gap without.", "r²SCAN+rVV10 can choose the wrong magnetic order, or give one to a crystal that really has none."], "caution": "Some of these results are doubtful; see the notes after them.", "structure": {"cell": {"a": 7.288, "b": 12.571, "c": 8.038, "beta": 107.86}, "sites": [["K", "4g", 0, 0.1697, 0], ["Sm", "4h", 0, 0.3337, 0.5], ["Np", "2c", 0, 0, 0.5], ["Se", "4i", 0.2533, 0, 0.294], ["Se", "8j", 0.2321, 0.1624, 0.7066]], "relaxed_in": "r²SCAN+rVV10", "starting_structure": "a calculated one from the Alexandria database"}, "values": {"electron_mass_mₑ": 4.6, "electron_masses_by_direction_mₑ": {"along b": 2.1, "along a": 5.4, "normal to the ab plane": "over 50"}, "electron_density_of_states_mass_mₑ": 6.3, "effective_density_of_conduction_states_at_300_K_per_cm3": 3.9e+20, "distance_to_the_next_conduction_band_of_its_spin_eV": 0.0, "hole_mass_mₑ": 6.3, "hole_masses_by_direction_mₑ": {"along a": 2.7, "along b": 11, "normal to the ab plane": "over 50"}, "hole_density_of_states_mass_mₑ": 8.4, "effective_density_of_valence_states_at_300_K_per_cm3": 6.1e+20, "distance_to_the_next_valence_band_of_its_spin_eV": 0.0}, "ground_state": {"method": "r²SCAN+rVV10", "program": "Our DFT code, and our DFT code for spin–orbit coupling", "energy_above_hull_meV_per_atom": 28, "magnetic_order_without_4f_moments": "antiferromagnetic"}, "notes_on_the_results": {"notes": ["Electrons: 2.15 mₑ along b, 5.36 along a and 120 normal to the ab plane, with a harmonic mean of 4.55. Their density-of-states mass, with all bands and valleys, is 6.28 mₑ. At the edge's own wavevector, the next band of its spin lies 0.05 eV higher. Among the states within 0.1 eV of the edge, that vertical distance falls to zero.", "Holes: 2.66 mₑ along a, 10.9 along b and 83 normal to the ab plane, with a harmonic mean of 6.27. Their density-of-states mass, with all bands and valleys, is 8.42 mₑ. At the edge's own wavevector, the next band of its spin lies 0.06 eV lower. Among the states within 0.1 eV of the edge, that vertical distance falls to zero.", "The gap of these bands, 1.44 eV, is well under HSE06's, 2.46, so their edges may be other states than the real ones, or have other shapes.", "The magnetic cell is twice as large as the crystal's primitive cell. That folds the bands, so the next band can be the same one, brought from another wavevector.", "The remaining notes are on the crystal's structure and ground state.", "The spins lie 7.3 Å or more apart and hardly couple, so they would be paramagnetic at all but the lowest temperatures.", "The earlier builds can't add it with PAW files that hold 4f electrons in the core. The runs started from the ground state's moments, but not from its filling of the f orbitals, and may have ended in another. The two runs' gaps are 1.33 eV with the coupling and 1.51 eV without it, and the gap that is given adds that change to the ground state's own. The run with the coupling was started afresh, and also from the state without it. The starts ended within 0.1 meV per atom of each other, and the first is given."], "on_the_method": {"known_error": "We have no test on magnets or on bands as narrow as its electrons' and holes', whose masses depend strongly on the functional, and whose real carriers often hop as small polarons."}}, "run_times": {"this_property": ["Our DFT code, r²SCAN+rVV10 single point with band energies, 5 runs (22 atoms, 64 k-points, spin-polarised): from 2.2 min (bands at 32 k-points) to 11 min (bands at 320 k-points) on 16 vCPUs (Intel Xeon), summing to 37 min.", "BoltzTraP2, band interpolation and Boltzmann transport (22 atoms, 22 bands, 469 irreducible k-points): 9 s on 4 vCPUs (AMD EPYC).", "Together these used 9.8 vCPU-hours."]}}